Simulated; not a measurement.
{"formula": "ZnNiAlO4", "space_group": "C2/c", "property": "electric field gradients and quadrupole couplings", "method": {"name": "r²SCAN+U (U = 2.4 eV on Ni)", "program": "our DFT code", "known_error": "In our tests on 74 crystals, none a known magnet or with a U, 83 quadrupole couplings lay typically 10% from the measured ones, but small ones can be far off, and in four salts with nearly degenerate d orbitals Fe's Mössbauer splittings were mostly 1.6 to 3 times too large."}, "notes": ["The gradients are for atoms at rest. Vzz is the tensor's principal value of largest size. A coupling is the size of eQVzz/h, for the isotope's tabulated quadrupole moment Q (Stone, IAEA, INDC(NDS)-0833, 2021). A site's number counts its element's sites in the structure's order.", "The gradient at Ni is less sure than the known error says. In our repeats of gradients over 0.3 × 10²¹ V/m² that passed our other checks, our DFT code's and VASP's sizes differed by over a quarter at 17 of 48 sites of Ni and 12 of 44 of Ir, against 4% of all others.", "The gradients are those of the magnetic state, whose order, uneven filling of the orbitals or slight distortion can give a site a gradient or an asymmetry that the structure's symmetry forbids. Where it makes a site's atoms differ, the largest is given. An NQR line leaves out the hyperfine field of that order, which would split it.", "The remaining notes are on the crystal's structure and ground state.", "In our tests on oxides, the gap in r²SCAN with a U missed measured ones by 0.5 eV on average, and was about as often too wide as too narrow.", "r²SCAN+U can choose the wrong magnetic order, or give one to a crystal that really has none.", "With a U, an order of the d orbitals can distort a crystal far more than it really does."], "caution": "The crystal's structure or ground state is in some doubt; see the notes after the results.", "structure": {"cell": {"a": 8.001, "b": 8.002, "c": 5.756, "beta": 133.04}, "sites": [["Zn", "4e", 0, 0.3816, 0.25], ["Ni", "4c", 0.25, 0.25, 0], ["Al", "4a", 0, 0, 0], ["O", "8f", 0.0113, 0.2339, 0.9935], ["O", "8f", 0.2181, 0.0119, 0.9595]], "relaxed_in": "r²SCAN+U (U = 2.4 eV on Ni)", "starting_structure": "a guess, made by putting other elements into a structure that a learned potential had relaxed, and scaling its cell"}, "values": {"sites": {"Zn": {"Vzz_1e21_V_per_m2": -0.44, "asymmetry": 0.21, "isotope": "67Zn", "quadrupole_coupling_size_MHz": 1.28, "highest_NQR_line_MHz": 0.382}, "Ni": {"Vzz_1e21_V_per_m2": -6.06, "asymmetry": 0.09, "isotope": "61Ni", "quadrupole_coupling_size_MHz": 23.7, "highest_NQR_line_MHz": 11.9}, "Al": {"Vzz_1e21_V_per_m2": -1.36, "asymmetry": 0.64, "Vzz_axis": "at 18° to its shortest bond (to O)", "isotope": "27Al", "quadrupole_coupling_size_MHz": 4.81, "highest_NQR_line_MHz": 1.35}, "O1": {"Vzz_1e21_V_per_m2": 5.91, "asymmetry": 0.43, "isotope": "17O", "quadrupole_coupling_size_MHz": 3.66, "highest_NQR_line_MHz": 1.06}, "O2": {"Vzz_1e21_V_per_m2": 5.07, "asymmetry": 0.58, "isotope": "17O", "quadrupole_coupling_size_MHz": 3.14, "highest_NQR_line_MHz": 0.891}}}, "ground_state": {"method": "r²SCAN+U", "program": "our DFT code", "energy_above_hull_meV_per_atom": 0, "magnetic_order": "antiferromagnetic", "kind_of_order_is_decided_in_this_method": false}, "notes_on_the_results": {"notes": ["By Löwdin's projections, Al's p orbital along the axis of Vzz holds 0.46 electrons, and the two across it 0.44 each on average. These counts move charge from anions to cations, so they compare only between sites with like neighbours, and to about 0.03 electron. In our tests an imbalance of under 0.2 electron followed the gradient poorly.", "The remaining notes are on the crystal's structure and ground state.", "The crystal's relaxation began in space group Imma with 14 atoms in the primitive cell, and didn't keep that symmetry.", "Against the structure on which the magnetic orders were first compared, the lowest one's relaxation strains the crystal by up to 3.0% and shifts atoms by up to 0.07 Å.", "The electrons with a U may settle in several states, and this is the lowest that a search found in this cell."]}, "run_times": {"this_property": ["Our DFT code, r²SCAN+U single point with electric field gradients (28 atoms, 432 k-points, spin-polarised): 5.3 min on 16 vCPUs (AMD EPYC).", "Our DFT code, r²SCAN+U single point (28 atoms, 432 k-points, spin-polarised): 6.5 min on 16 vCPUs (AMD EPYC).", "Together these used 3.2 vCPU-hours."]}}